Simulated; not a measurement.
{"formula": "Ni2CrSe6", "space_group": "C2/m", "property": "magnetocrystalline anisotropy and orbital moments", "method": {"name": "r²SCAN with spin–orbit coupling, in the projected form, by second variation, summed by tetrahedra", "program": "dft", "known_error": "On 20 ferromagnetic metals in our tests, given their measured structures and orders, it had the measured easy direction for 16 and the anisotropy constant within a factor of two for 10, but another order can reverse its sign. r²SCAN has no unique form for spins that can tilt. On 60 random magnets with small cells, in the DFT code but with smearing, older PAW data and coarser k-meshes, the spin–orbit part in its multicollinear form, which we trust less, differed from the projected form's by a median of 21%, and had the other sign for 6. In the projected form, second variation came within 10% of self-consistent runs for 56 of the 58 of those that had both."}, "notes": ["These values belong to the calculated collinear order, which may well not be the real one, and another order would have others.", "The anisotropy is for 0 K, and includes the dipolar energy. We haven't tested the orbital moments against measurements.", "An element's sites are numbered as they come in the structure.", "The remaining notes are on the crystal's structure and ground state.", "Without a U, r²SCAN+rVV10 can turn an insulating sulfide or selenide with moments into a metal, as r²SCAN did GaV₄S₈ in our tests, though most such metals had no gap in HSE06 either.", "r²SCAN+rVV10 can give a metal moments that are too large, or that the real one lacks, and can choose the wrong order."], "caution": "Some of these results are doubtful; see the notes after them.", "values": {"anisotropy_constant_MJ_per_m3": 0.15, "anisotropy_energy_meV_per_magnetic_atom": 0.16, "easy_axis": "b", "hard_axis": "[4 0 −1]", "direction_is_clear_of_the_k_point_error": false, "spin_magnetisation_T": 0.17, "orbital_moments_μB": {"spins along b": {"Ni": 0.003, "Cr": -0.015, "Se2": 0.002, "Se3": 0.005}, "spins along [0.76 0 1]": {"Ni": 0.004, "Cr": -0.004, "Se2": 0.003, "Se3": 0.004}}}, "structure": {"cell": {"a": 11.402, "b": 3.51, "c": 11.39, "beta": 128.36}, "sites": [["Ni", "4i", 0.3325, 0, 0.6661], ["Cr", "2a", 0, 0, 0], ["Se", "4i", 0.1014, 0, 0.4212], ["Se", "4i", 0.2464, 0, 0.2555], ["Se", "4i", 0.4233, 0, 0.0955]], "relaxed_in": "r²SCAN+rVV10", "starting_structure": "a calculated one from the Alexandria database"}, "ground_state": {"method": "r²SCAN+rVV10", "program": "dft", "energy_above_hull_meV_per_atom": 39, "magnetic_order": "ferromagnetic", "kind_of_order_is_decided_in_this_method": false}, "notes_on_the_results": {"notes": ["Spin–orbit coupling is added to the collinear state by second variation. In r²SCAN the spin moments within atomic spheres are Ni 0.09, Cr 2.72, Se2 −0.07, Se3 −0.12 μB.", "The easiest direction comes out as b. Spins along [0.76 0 1] cost 0.163 meV per magnetic atom more, and along [4 0 −1], the hardest, 0.692. The barrier between the first two is K = 0.146 MJ/m³, to within about 0.111 from the k-points and how they are summed. K is too near its error, so which direction is easier isn't settled.", "In meV per magnetic atom, the energy along [0.76 0 1] less that along b is made of +0.119 from spin–orbit coupling in second variation with smearing, +0.014 from removing the smearing and +0.030 from the dipolar fields between the atoms (without a sample's shape). Half the change in each element's spin–orbit energy is Ni +0.009, Cr +0.024, Se +0.095. That splits what two elements cause together equally between them, and would add up to the first part if second order were exact.", "Orbital moments are means over a site's atoms, projected on orthogonalised (Löwdin) atomic orbitals, in second variation, and positive where parallel to the atom's spin.", "The anisotropy field 2|K|/M would be 2.14 T and the hardness 2.50, but no field, magnetic hardness or energy product is given as a value, since K's sign isn't settled.", "The dipolar part is summed over the spin density of the run without spin–orbit coupling. It leaves out each atom's field on itself, taking an atom to be all the points that lie nearest to it. With touching spheres as the atoms, it would be +0.029 meV per magnetic atom, in place of +0.030.", "In its projected form, r²SCAN sees the spin density only along the direction that is being tested, so a tilt of the spins away from that direction has no exchange field.", "The finest k-mesh has 6,075 points. The directions' energies are summed on it by tetrahedra, which have no smearing but converge more slowly with the k-mesh. The density, the spin and orbital moments and the elements' shares have a Gaussian smearing of 0.1 eV. The PAW data and the cutoff, of 528 eV, are the defaults of the DFT code.", "The remaining notes are on the crystal's structure and ground state.", "The magnetic order is undecided, since the lowest states are too close to rank with confidence."]}, "run_times": {"this_property": ["r²SCAN single point (9 atoms, 225 k-points, spin-polarised): 24 s on 8 vCPUs (Intel Xeon).", "NumPy and SciPy, dipolar sum over the spin density: 4 s on 8 vCPUs (Intel Xeon).", "r²SCAN single point with force-theorem magnetic anisotropy, continued from the converged state, 2 runs (9 atoms, 225 k-points, spin-polarised): 2.9 min (1,800-point k-mesh for the non-self-consistent bands) and 7.9 min (6,075-point k-mesh for the non-self-consistent bands) on 8 vCPUs (Intel Xeon).", "Together these used 90 vCPU-minutes."]}}